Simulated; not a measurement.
{"formula": "CoRuZnGe", "space_group": "F-43m", "property": "relaxed structure and formation energy", "method": {"name": "r²SCAN", "program": "dft", "known_error": "On magnetic metals in our tests, it missed measured formation enthalpies by 0.08 eV per atom and volumes by 2% on average. Its competing phases and elements may have used any of our builds. Put on one zero, their energies agreed within 0.13 meV per atom in nine of ten, but about one magnetic run in fifty ended in another state."}, "notes": ["A learned potential took the relaxation's first steps, and DFT finished it. No distortion of lower symmetry was looked for, except any that an order of spins or orbitals brings, so the crystal may be unstable against one.", "The hull is built from a list of measured and predicted phases of these elements, in the same method. Most of those were relaxed by a learned potential and then loosely by DFT, which in a few left the potential's cell as it was.", "In our tests the cohesive energies of 22 transition metals missed by 0.4 eV per atom on average, and a compound carries its elements' errors in proportion.", "The states at the Fermi level are averaged over about 0.1 eV.", "Our list of phases has no other structure of this formula, so none was compared.", "r²SCAN puts the magnetic metals Cr, Fe and Co too low in energy beside many of their compounds, so one that has been made can seem unstable, most of all where that element is among its competing phases. In our tests, the formation energies of CoSb, Co₂P, Zr₂Co, HfCo₂, FeGe, FeSi and Cr₃Si lay about 0.1 to 0.2 eV per atom above measured ones, but those of Pt's alloys with Cr or Fe (CrPt₃, FePt, FePt₃ and Fe₃Pt) lay about as far below."], "caution": "Some of these results are doubtful; see the notes after them.", "values": {"formation_energy_eV_per_atom": -0.097, "energy_above_hull_meV_per_atom": 97, "cohesive_energy_eV_per_atom": 4.19, "band_gap_eV": 0.0, "states_at_fermi_level_per_eV_per_atom": 0.27, "unenhanced_sommerfeld_coefficient_mJ_per_K2_per_mol_of_atoms": 0.64, "density_g_per_cm3": 9.84, "volume_Å3_per_atom": 12.58, "magnetic_order": "antiferromagnetic", "kind_of_order_is_decided_in_this_method": true, "net_moment_μB_per_formula_unit": 0.0, "dimensions_of_bonding": 3, "is_polar": false, "nearest_neighbours_Å": {"Co–Zn": 2.54, "Ru–Ge": 2.54, "Ru–Zn": 2.54}, "neighbours": {"Co": "4 Zn at 2.54 Å, 4 Ge at 2.54 Å and 6 Ru at 2.93 Å", "Ru": "4 Zn at 2.54 Å, 4 Ge at 2.54 Å and 6 Co at 2.93 Å", "Zn": "4 Co at 2.54 Å, 4 Ru at 2.54 Å and 6 Ge at 2.93 Å", "Ge": "4 Ru at 2.54 Å, 4 Co at 2.54 Å and 6 Zn at 2.93 Å"}, "lowest_mixture_of_other_formulas": [{"formula": "Ru2Ge3", "space_group": "Pbcn", "share_of_atoms": 0.417, "formation_energy_eV_per_atom": -0.326, "structure_is_from": "the Materials Project"}, {"formula": "RuZn3", "space_group": "I4/mmm", "share_of_atoms": 0.333, "formation_energy_eV_per_atom": -0.175, "structure_is_from": "the Materials Project"}, {"formula": "Co", "share_of_atoms": 0.25}], "energy_above_that_mixture_meV_per_atom": 97}, "structure": {"cell": {"a": 5.86}, "sites": [["Co", "4a", 0, 0, 0], ["Ru", "4b", 0.5, 0.5, 0.5], ["Zn", "4c", 0.25, 0.25, 0.25], ["Ge", "4d", 0.75, 0.75, 0.75]], "relaxed_in": "r²SCAN", "before_relaxation": {"source": "a calculated one from the Open Quantum Materials Database", "space_group": "F-43m", "cell": {"a": 5.903}, "sites": [["Co", "4a", 0, 0, 0], ["Ru", "4b", 0.5, 0.5, 0.5], ["Zn", "4c", 0.25, 0.25, 0.25], ["Ge", "4d", 0.75, 0.75, 0.75]]}}, "notes_on_the_results": {"notes": ["The formation energy is relative to ferromagnetic fcc Co (lower in r²SCAN than its usual form), hcp Ru, hcp Zn and diamond Ge.", "Only some starts reach its moments, and DFT often gives such a metal moments that the real one lacks, so this one's may not be real.", "Its electrons could fill whole bands, but these overlap the next by at least 1.59 eV."]}, "run_times": {"relaxation_and_ground_state": ["The learned potential PET-OMat, first guess at the structure, which DFT may not use (4 atoms): 6 s on 4 vCPUs (Intel Xeon).", "r²SCAN single point, 11 runs: from 5 s (4 atoms, 9×9×9 k-mesh, light settings) to 37 s (8 atoms, 864 k-points, spin-polarised) on 4 vCPUs (AMD EPYC), summing to 2.3 min.", "r²SCAN relaxation, 5 runs (4 atoms): from 10 s to 15 s (both of those: 9×9×9 k-mesh, spin-polarised, 5 steps) on 4 vCPUs (AMD EPYC), summing to 68 s.", "r²SCAN relaxation (8 atoms, 500 k-points, spin-polarised, 5 steps): 9 s on 16 vCPUs (AMD EPYC).", "r²SCAN single point with band energies (8 atoms, 864 k-points, bands at 213 k-points, spin-polarised): 23 s on 16 vCPUs (AMD EPYC).", "Together these used 23 vCPU-minutes."]}}